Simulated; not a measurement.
{"formula": "Li2CdW2O8", "space_group": "P-1", "property": "band gap", "method": {"name": "HSE06, without phonons or spin–orbit coupling, but for the values that name the coupling", "program": "dft"}, "notes": ["HSE06's band edges were sought on its k-mesh, at points where the ground state's bands lie at or near their edges, and where its own levels pointed to a narrower gap. So a place that symmetry doesn't fix is usually taken from those bands, and is only rough.", "The change that spin–orbit coupling makes to the gap is from HSE06 made self-consistent with it.", "Coordinates of k are in the reciprocal axes of the conventional cell."], "values": {"band_gap_eV": 4.64, "gap_type": "indirect", "valence_top_at": "zone-boundary point k = (0.5, −0.5, 0)", "conduction_bottom_at": "zone-boundary point k = (0.5, 0, 0)", "least_direct_gap_eV": 4.87, "least_direct_gap_at": "near k = (0.4, −0.64, 0.23)", "band_gap_with_spin_orbit_eV": 4.62, "least_direct_gap_with_spin_orbit_eV": 4.83}, "structure": {"cell": {"a": 4.997, "b": 5.776, "c": 6.078, "alpha": 109.8, "beta": 91.04, "gamma": 114.95}, "sites": [["Li", "2i", 0.468, 0.9174, 0.2628], ["Cd", "1a", 0, 0, 0], ["W", "2i", 0.2338, 0.4674, 0.6613], ["O", "2i", 0.0223, 0.7454, 0.2114], ["O", "2i", 0.0578, 0.7187, 0.6574], ["O", "2i", 0.4528, 0.2814, 0.5375], ["O", "2i", 0.4997, 0.7425, 0.9238]], "relaxed_in": "r²SCAN", "starting_structure": "a calculated one from the Open Quantum Materials Database"}, "ground_state": {"method": "r²SCAN", "program": "dft", "energy_above_hull_meV_per_atom": 6, "band_gap_eV": 3.59, "band_gap_with_spin_orbit_eV": 3.56, "magnetic_order": "none"}, "notes_on_the_results": {"on_the_method": {"known_error": "In our tests on 35 oxides of early transition metals to which it gave over 4 eV, HSE06's gap was always wider than the measured one, mostly an edge of absorption, by 1.0 eV on average."}}, "run_times": {"this_property": ["HSE06 single point with band energies, 2 runs (13 atoms): 16 s (36 k-points, bands at 3 k-points) and 23 s (48 k-points, bands at 8 k-points) on 16 vCPUs (Intel Xeon).", "HSE06+SOC single point with band energies (13 atoms, 36 k-points, bands at 3 k-points): 2.1 min on 16 vCPUs (Intel Xeon).", "Together these used 44 vCPU-minutes."]}}